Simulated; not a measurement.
{"formula": "Co2AuTe4", "space_group": "Fd-3m", "property": "band gap", "method": {"name": "HSE06, without phonons or spin–orbit coupling, but for the values that name the coupling", "program": "dft", "known_error": "In our tests HSE06 closed several narrow gaps, of up to 0.3 eV, and an optical one of 0.75 eV. A zero can also be false where the real crystal has a lower symmetry."}, "notes": ["The calculation keeps the crystal's symmetry, so it could miss a gap that needs orbitals or charges to order, or atoms to pair."], "structure": {"origin_choice": 2, "cell": {"a": 10.913}, "sites": [["Co", "16c", 0, 0, 0], ["Au", "8b", 0.375, 0.375, 0.375], ["Te", "32e", 0.2336, 0.2336, 0.2336]], "relaxed_in": "r²SCAN", "starting_structure": "a calculated one from the Alexandria database"}, "values": {"band_gap_eV": 0.0, "band_gap_with_spin_orbit_eV": 0.0}, "ground_state": {"method": "r²SCAN", "program": "dft", "energy_above_hull_meV_per_atom": 0, "band_gap_eV": 0.0, "band_gap_with_spin_orbit_eV": 0.0, "magnetic_order": "none"}, "notes_on_the_results": {"notes": ["When HSE06 is made self-consistent with spin–orbit coupling, there is still no gap."]}, "run_times": {"this_property": ["HSE06 single point with band energies (14 atoms, 4×4×4 k-mesh, bands at 3 k-points): 52 s on 16 vCPUs (AMD EPYC).", "HSE06 single point (14 atoms, 4×4×4 k-mesh): 32 s on 16 vCPUs (AMD EPYC).", "r²SCAN+SOC single point with band energies (14 atoms, 5×5×5 k-mesh, with a search for the band edges over many further k-points): 16 s on 16 vCPUs (AMD EPYC).", "HSE06+SOC single point (14 atoms, 4×4×4 k-mesh): 3.6 min on 32 vCPUs (AMD EPYC).", "Together these used 2.4 vCPU-hours."]}}